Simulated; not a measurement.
{"formula": "CaMn(SO4)2", "space_group": "C2/m", "property": "phonon spectrum", "method": {"name": "harmonic phonons by finite displacements in r²SCAN+U", "program": "Our DFT code for the forces and phonopy 4.13 for the interpolation, with our own scripts for the force constants and sums", "known_error": "In our tests of r²SCAN, 11 of 136 crystals with a measured structure had an imaginary mode, and in 7 crystals whose lowest mode was at 20i to 73i cm⁻¹, VASP's lay within 9 cm⁻¹ of it."}, "notes": ["The force constants are from frozen waves at 8 distinct wavevectors, on a superlattice that is at least 9 Å across.", "Its magnetic state has less symmetry than its space group, as has any distortion that comes with it, which can split modes, and where it makes two kinds of one named point, the softer is listed.", "The LO–TO splitting is from Born charges and ε∞ found by perturbation theory in our DFT code with PBEsol+U, on the crystal as relaxed in PBEsol+U, with a U of 3.9 eV on Mn, so the longitudinal modes and the highest frequency are less sure than the rest.", "The optical frequencies at Γ are without the shift of the longitudinal modes.", "The zone's boundary is listed only where a wave doubles the cell.", "The dispersion's lines are in the reciprocal axes of the conventional cell, and run from Γ up to the wave that doubles the primitive cell. A point with * is interpolated, which is least sure for the lowest branches, and can make a real mode imaginary. At ζ = 0 the longitudinal modes have their shift for that direction. On a superlattice under 10 Å across, a low mode with * can be off by half or more, as one was in our test of HfVGe. The moments make some equivalent directions unlike. Each line is only one of those, and its indices don't say which.", "A negative frequency is an imaginary one.", "Wavevectors q are in the reciprocal axes of the conventional cell.", "The remaining notes are on the crystal's structure and ground state.", "In our tests on oxides of divalent Mn or Ni, the gap in r²SCAN with a U was mostly too narrow, by up to 1.8 eV.", "r²SCAN+U can choose the wrong magnetic order, or give one to a crystal that really has none."], "caution": "Some of these results are doubtful; see the notes after them.", "values": {"has_imaginary_modes": true, "most_imaginary_frequency_cm-1": -48, "most_imaginary_at": "q = (0, 0, 1/2)", "highest_frequency_cm-1": 1254, "optical_frequencies_at_gamma_cm-1": [-37, 99, 121, 126, 130, 155, 172, 172, 185, 209, 221, 230, 274, 289, 292, 435, 447, 472, 479, 589, 593, 596, 596, 649, 668, 991, 995, 1026, 1034, 1110, 1114, 1169, 1243], "highest_longitudinal_frequency_at_gamma_cm-1": 1254, "frequencies_at_zone_boundary_cm-1": {"q = (0, 0, 1/2)": [-48, 72, 80, 84, 100, 101, 101, 106, 170, 170, 172, 203, 217, 219, 221, 237, 323, 342, 440, 443, 475, 476, 591, 591, 595, 596, 667, 672, 993, 993, 1026, 1034, 1112, 1116, 1245, 1251], "q = (1, 0, 1/2)": [-25, 68, 91, 115, 125, 132, 139, 140, 156, 169, 183, 191, 212, 216, 221, 238, 265, 279, 443, 450, 474, 485, 593, 595, 596, 598, 660, 666, 998, 999, 1035, 1044, 1143, 1182, 1204, 1214], "q = (1/2, 1/2, 0)": [8, 72, 95, 108, 109, 129, 152, 163, 171, 173, 188, 193, 219, 222, 241, 245, 274, 295, 433, 439, 476, 494, 587, 594, 602, 606, 647, 667, 987, 988, 1062, 1083, 1113, 1174, 1197, 1213], "q = (1, 0, 0)": [13, 24, 96, 98, 111, 134, 138, 143, 148, 191, 191, 198, 200, 207, 237, 247, 255, 282, 443, 449, 468, 491, 590, 596, 599, 601, 658, 666, 997, 1000, 1035, 1044, 1159, 1163, 1210, 1216], "q = (1/2, 1/2, 1/2)": [66, 70, 107, 112, 129, 132, 151, 152, 163, 163, 192, 193, 216, 223, 235, 247, 269, 285, 436, 436, 486, 487, 589, 591, 601, 602, 659, 660, 987, 988, 1075, 1076, 1126, 1136, 1203, 1223]}, "dispersion_cm-1": {"(ζ, 0, 0)": {"ζ = 0": [-37, 0, 0, 0, 99, 121, 126, 130, 155, 172, 172, 185, 209, 230, 267, 274, 289, 323, 435, 455, 472, 479, 593, 596, 596, 600, 649, 668, 995, 998, 1026, 1034, 1114, 1154, 1223, 1243], "ζ = 1/2*": [-22, 50, 50, 79, 110, 111, 134, 145, 152, 162, 179, 182, 208, 233, 241, 267, 279, 297, 443, 450, 469, 486, 588, 595, 600, 604, 649, 672, 998, 999, 1028, 1041, 1130, 1163, 1215, 1231], "ζ = 1": [13, 24, 96, 98, 111, 134, 138, 143, 148, 191, 191, 198, 200, 207, 237, 247, 255, 282, 443, 449, 468, 491, 590, 596, 599, 601, 658, 666, 997, 1000, 1035, 1044, 1159, 1163, 1210, 1216]}, "(0, ζ, 0)": {"ζ = 0": [0, 0, 0, 32, 103, 121, 126, 130, 155, 172, 172, 192, 221, 230, 274, 289, 292, 301, 435, 447, 472, 479, 589, 593, 596, 602, 649, 668, 991, 995, 1026, 1110, 1114, 1162, 1169, 1243], "ζ = 1/2*": [74, 77, 99, 111, 116, 135, 147, 152, 162, 167, 202, 213, 215, 219, 240, 245, 265, 284, 433, 441, 476, 494, 581, 590, 602, 610, 652, 661, 986, 990, 1064, 1097, 1122, 1160, 1191, 1213], "ζ = 1": [13, 24, 96, 98, 111, 134, 138, 143, 148, 191, 191, 198, 200, 207, 237, 247, 255, 282, 443, 449, 468, 491, 590, 596, 599, 601, 658, 666, 997, 1000, 1035, 1044, 1159, 1163, 1210, 1216]}, "(0, 0, ζ)": {"ζ = 0": [-37, 0, 0, 0, 99, 121, 130, 134, 155, 172, 185, 186, 209, 223, 230, 274, 291, 347, 435, 447, 472, 479, 590, 593, 596, 596, 668, 669, 991, 995, 1026, 1034, 1114, 1115, 1243, 1248], "ζ = 1/4*": [-43, 39, 48, 61, 92, 114, 118, 138, 149, 164, 191, 196, 211, 218, 234, 246, 312, 345, 437, 446, 473, 478, 590, 592, 595, 596, 667, 671, 992, 995, 1026, 1034, 1113, 1116, 1244, 1250], "ζ = 1/2": [-48, 72, 80, 84, 100, 101, 101, 106, 170, 170, 172, 203, 217, 219, 221, 237, 323, 342, 440, 443, 475, 476, 591, 591, 595, 596, 667, 672, 993, 993, 1026, 1034, 1112, 1116, 1245, 1251]}}, "density_of_states": {"bin_width_cm-1": 100, "percent_of_modes": [9, 23, 17, 1, 11, 7, 9, 0, 0, 6, 5, 6, 5], "percent_imaginary": 0.3}, "mean_frequency_cm-1": null, "zero_point_energy_meV_per_atom": null, "vibrational_entropy_J_per_K_mol_atoms": null, "isochoric_heat_capacity_J_per_K_mol_atoms": null}, "structure": {"cell": {"a": 8.132, "b": 5.306, "c": 7.2, "beta": 91.75}, "sites": [["Ca", "2a", 0, 0, 0], ["Mn", "2c", 0, 0, 0.5], ["S", "4i", 0.362, 0, 0.7372], ["O", "4i", 0.2527, 0, 0.5727], ["O", "4i", 0.2753, 0, 0.9131], ["O", "8j", 0.0311, 0.2706, 0.2666]], "relaxed_in": "r²SCAN+U (U = 1.7 eV on Mn)", "starting_structure": "a calculated one, made by putting other elements into a structure from the Materials Project or the Crystallography Open Database and relaxing it with the learned potential PET-OMat"}, "ground_state": {"method": "r²SCAN+U", "program": "our DFT code", "energy_above_hull_meV_per_atom": 18, "magnetic_order": "antiferromagnetic"}, "notes_on_the_results": {"notes": ["There are imaginary modes at 3 of the 8 wavevectors that were calculated. The lowest calculated mode is 48i cm⁻¹ at q = (0, 0, 1/2). It has 69% of its kinetic energy on O and 31% on Ca. So the crystal would distort at 0 K, unless zero-point motion prevents it. Heat can make such a structure stable, which harmonic phonons can't show.", "The sums over the modes don't count as values, since they need every mode to be real. With every imaginary mode, which is 0.3% of all, taken as a real one of the same size, the sums over the zone give a mean frequency of 483 cm⁻¹, a zero-point energy of 89.8 meV per atom, and at 298 K an entropy of 19.1 and a heat capacity of 16.5 J/(K·mol of atoms). The lowest gap in the spectrum runs from 347 to 433 cm⁻¹.", "The forces are those of its calculated antiferromagnetic order at 0 K."]}, "run_times": {"this_property": ["Our DFT code, r²SCAN+U single point, 178 runs (spin-polarised): from 9 s (24 atoms, 48 k-points) to 34 s (48 atoms, 24 k-points) on 16 vCPUs (AMD EPYC), summing to 61 min.", "Our DFT code, PBEsol+U single point, 2 runs (24 atoms, spin-polarised): 10 s (45 k-points) and 15 s (160 k-points) on 16 vCPUs.", "Our DFT code, PBEsol+U relaxation (24 atoms, 45 k-points, spin-polarised, 6 steps): 9 s on 16 vCPUs (AMD EPYC).", "Our DFT code, PBEsol+U single point with band energies (24 atoms, 160 k-points, bands at 147 k-points, spin-polarised): 5 s on one H100 GPU.", "Our DFT code, PBEsol+U single point with band energies, 2 runs (24 atoms, 160 k-points, spin-polarised): 19 s (bands at 15 k-points) and 35 s (bands at 51 k-points) on 16 vCPUs.", "Our DFT code, PBEsol+U DFPT permittivity and Born charges with their ground state (24 atoms, 45 k-points, further k-points of its own for the field's response, spin-polarised): 62 s on 16 vCPUs (AMD EPYC).", "phonopy, phonon spectrum and thermal properties from given force constants (12 atoms): 5 s on 4 vCPUs (AMD EPYC).", "phonopy, phonon density of states from given force constants (12 atoms): 4 s on 4 vCPUs (AMD EPYC).", "phonopy, phonon dispersion from given force constants (12 atoms): 2 s on 4 vCPUs (AMD EPYC).", "Together these used 17 vCPU-hours and 5 s of an H100."]}}